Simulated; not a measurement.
{"subject": "Segregation of F as an interstitial to the coincidence interface of Si-terminated CoSi2(111) with Ta-terminated WC-type TaN(0001)", "series": ["Guests as interstitials at the coincidence interface of Si-terminated CoSi2(111) with Ta-terminated WC-type TaN(0001), in which the guest changes", "F as an interstitial at the interfaces of CoSi2 (fluorite), in which the other material or the faces that meet changes"], "method": "Plane-wave PAW r²SCAN, at a cutoff of 570 eV, with no spin–orbit coupling, zero-point energy or entropy. The periodic cell has 189 sites and one guest for every 0.86 nm² of the interface, 9.9 Å from its images. Its size is fixed, and its second interface, whose atoms are held, is 15.5 Å away across the CoSi2. The learned potential PET-MAD proposed forms at the interface from 66 starts. r²SCAN relaxed 6 of those forms, mostly the likeliest to be lowest. The perfect crystal, in a cell of 96 sites, was searched likewise. The potential also started the guest on the host's sites, with that atom pushed into a hole or onto the face, and in further holes. Forms that DFT found lower from those are included. Throughout, the perfect crystal included, the guest is an added atom. It may prefer another sort of site, which isn't compared here. A guest beside a vacancy wasn't tried, and a large one may lie lower there. Nor was it tried on the sites of the TaN or inside that, where it may lie lower. Relaxations ran to 0.015 eV/Å, looser than the program's default, on 4 k-points with a Gaussian smearing of 0.25 eV. Each energy is a single point on 24 k-points, at a smearing of 0.15 eV, with a search for lower electronic states, extrapolated to no smearing. In those the program solves a few k-points and interpolates to the rest, which isn't its default, and the search's trials take a coarser mesh. The other cells' meshes are about as dense. The other methods are such single points on r²SCAN's lowest structures, scaled to their own volume of CoSi2: PBEsol (510 eV, lengths × 0.9993) and RPBE (510 eV, lengths × 1.0144). Neighbours are an element's atoms up to 1.25 times as far as its nearest. A segregation energy is a form's energy less that of the guest's lowest form in the perfect crystal, so a negative one means that the interface binds it. The perfect crystal's lowest form was also relaxed in r²SCAN in a cell of 324 sites. That changes its lowest energy by -0.10 eV in r²SCAN, and the segregation energies count from there. PBEsol and RPBE take r²SCAN's change. Whether the guest would dissolve or precipitate isn't tested.", "known_errors": "In our tests on 6 cases at interfaces, twice the area moved the lowest segregation energy by 0.04 eV on average (8% of the mean size, and at most 0.11 eV), and the change in the work of separation by 0.07 eV on average (8% of the mean size, and at most 0.18 eV). Harder searches on other potentials found a form over 0.05 eV lower, in the bulk or at the interface, in none of 20 random cases, and on the faces in 4 of 20. None of those tests had a compound wire or SiO2. An added guest in a conducting compound has many forms. ", "lab_check": "Too few measurements could be compared to pass or fail our segregation energies at interfaces. Against the only one, a loosely measured enthalpy at Al's interface with Al₂O₃, r²SCAN bound the guest too weakly, by 57% of the measured size.", "clean_interface": {"method": "r²SCAN", "surface_cells_of_wire_and_partner": [7, 12], "angle_between_their_shortest_lattice_vectors_deg": 10.9, "wire_strain_percent": 0, "partner_principal_strains_percent": [-2.2, -2.2], "wire_thickness_A": 15.5, "partner_thickness_A": 11.0, "wire_atoms_in_a_full_layer": 21, "wire_atoms_added_at_the_interface": 0, "wires_outer_layers": [{"atoms": 21, "spacing_from_the_partners_first_layer_A": 2.78}], "pairs_across_the_interface": {"Co-N": {"shortest_A": 3.96}, "Co-Ta": {"shortest_A": 2.75, "within_3.55_A": {"pairs_per_nm2": 21.0, "mean_A": 3.06}}, "Si-N": {"shortest_A": 3.57}, "Si-Ta": {"shortest_A": 2.42, "within_3.37_A": {"pairs_per_nm2": 25.7, "mean_A": 2.79}}}, "a_layer_of_the_wire": "It has 3 planes, over which its values are means. The outermost plane is 2.15 Å from the partner's first layer.", "work_of_separation_J_m2": 3.88, "work_of_parting_one_layer_within_the_wire_J_m2": 2.96, "found_by": "learned potentials' searches over translations and the number of the wire's formula units, with the lowest forms relaxed in r²SCAN. The orientation and termination were chosen, and the interface was kept sharp."}, "in_the_perfect_crystal": [{"form": "near a site of Co, whose atom it has pushed into a hole", "r²SCAN": {"site_without_the_guest": {"neighbours": "8 Si at a mean 2.30 Å", "Voronoi_volume_A3": 10.6}, "guest_to_the_pushed_atom_A": 3.18, "guest_off_that_site_A": 0.95, "guest_to_neighbours_A": {"Si": [1.85, 1.86]}, "guest_Voronoi_volume_A3": 13.8, "largest_move_of_the_host_but_for_the_pushed_atom_A": 0.26, "guest_Bader_charge_e": -0.99}}, {"form": "interstitial", "r²SCAN": {"nearest_site_of_the_clean_cell_A": 1.36, "guest_to_neighbours_A": {"Si": [1.79, 1.79], "Co": [1.9]}, "guest_Voronoi_volume_A3": 11.8, "largest_move_of_the_host_A": 0.53, "guest_Bader_charge_e": -0.97, "above_the_lowest_eV": 1.11}}], "at_the_interface": [{"form": "interstitial, on the plane", "such_places_per_nm2": 1.17, "r²SCAN": {"nearest_site_of_the_clean_cell_A": 1.86, "guest_to_neighbours_A": {"Ta": [1.99, 2.03, 2.05], "Si": [2.52, 2.64, 2.68, 2.86], "N": [2.54], "Co": [2.6, 2.86, 2.86]}, "guest_Voronoi_volume_A3": 10.9, "largest_move_of_the_host_A": 0.33, "guest_Bader_charge_e": -0.8, "segregation_energy_eV": -0.98}}, {"form": "interstitial, on the plane", "such_places_per_nm2": 1.17, "r²SCAN": {"nearest_site_of_the_clean_cell_A": 1.8, "guest_to_neighbours_A": {"Ta": [1.99, 2.02, 2.06], "Si": [2.45, 2.64, 2.72, 2.89], "N": [2.54], "Co": [2.63, 2.8, 2.91]}, "guest_Voronoi_volume_A3": 10.9, "largest_move_of_the_host_A": 0.66, "guest_Bader_charge_e": -0.8, "segregation_energy_eV": -0.8}}, {"form": "interstitial, on the plane", "such_places_per_nm2": 1.17, "r²SCAN": {"nearest_site_of_the_clean_cell_A": 1.78, "guest_to_neighbours_A": {"Ta": [1.99, 2.04, 2.06], "Si": [2.47, 2.65, 2.68, 2.96], "Co": [2.51, 2.92, 2.99], "N": [2.54]}, "guest_Voronoi_volume_A3": 11.0, "largest_move_of_the_host_A": 0.54, "guest_Bader_charge_e": -0.8, "segregation_energy_eV": -0.8}}, {"form": "interstitial, 0.3 Å from the plane, towards the TaN", "such_places_per_nm2": 1.17, "r²SCAN": {"nearest_site_of_the_clean_cell_A": 1.76, "guest_to_neighbours_A": {"Ta": [1.98, 2.01, 2.03], "Si": [2.47, 2.54, 2.79, 2.83]}, "guest_Voronoi_volume_A3": 10.8, "largest_move_of_the_host_A": 0.22, "guest_Bader_charge_e": -0.83, "segregation_energy_eV": -0.37}}, {"form": "interstitial, on the plane", "such_places_per_nm2": 1.17, "r²SCAN": {"nearest_site_of_the_clean_cell_A": 1.8, "guest_to_neighbours_A": {"Ta": [1.99, 2.04, 2.07], "Co": [2.42, 2.9], "N": [2.54], "Si": [2.54, 2.56, 2.69, 3.0]}, "guest_Voronoi_volume_A3": 10.9, "largest_move_of_the_host_A": 0.88, "guest_Bader_charge_e": -0.8, "segregation_energy_eV": -0.31}}, {"form": "interstitial, 0.3 Å from the plane, towards the TaN", "such_places_per_nm2": 1.17, "r²SCAN": {"nearest_site_of_the_clean_cell_A": 1.73, "guest_to_neighbours_A": {"Ta": [1.97, 2.02, 2.03], "Si": [2.39, 2.64, 2.75, 2.89]}, "guest_Voronoi_volume_A3": 10.8, "largest_move_of_the_host_A": 0.28, "guest_Bader_charge_e": -0.83, "segregation_energy_eV": -0.25}}], "lowest_form": {"segregation_energy_eV": {"r²SCAN": -0.98, "PBEsol": -0.89, "RPBE": -0.81}, "agreement": "The methods agree on the sign. In r²SCAN, PBEsol and RPBE the interface binds the guest. They span 0.17 eV, or 17% of the largest."}, "cohesion": {"method": "The cell is parted between its two materials by 13 Å of vacuum, with a dipole correction, and relaxed. The change in the work of separation is the guest's energy on the faces less that in its lowest form at the interface (Rice and Wang's measure), so a positive one strengthens it and a negative one embrittles it. This is ideal brittle parting, with no plasticity, and it matters only as far as the guest gathers there. r²SCAN relaxed 4 of the potential's forms on the faces. The two materials stay joined at the cell's second interface.", "lab_check": "This sort missed its lab check, of the sign of a guest's effect on adhesion. With the guest in the lowest form that counted on either face, r²SCAN (in some cases r²SCAN+rVV10) had the right sign in 12 of 13 cases where it lowers a measured adhesion, and in 6 of 11 where it raises one (3 of 11 before we found values on oxides' faces unsound, and stopped counting them). With the guest kept on the wire's face those were 9 of 13 and 9 of 11. Most of the measurements are loose, and a bare face can be far more reactive than a real one.", "with_the_guest_on_the_face_of_the_wire": {"form": "added, 1.7 Å beyond the outermost plane of the face of CoSi2", "r²SCAN": {"guest_to_neighbours_A": {"Si": [1.61]}, "largest_move_of_the_host_A": 0.07, "guest_Bader_charge_e": -0.88, "change_in_work_function_eV": 0.23, "segregation_energy_eV": -3.16}, "change_in_work_of_separation_eV_per_guest": {"r²SCAN": -2.18, "PBEsol": -2.17, "RPBE": -2.4}, "at_this_coverage": {"r²SCAN": {"J_m2": -0.41, "percent_of_the_clean_work": -10.5}}, "agreement": "The methods agree on the sign. In r²SCAN, PBEsol and RPBE it lowers the work of this parting, which isn't the easiest. They span 0.23 eV, or 10% of the largest."}, "with_the_guest_on_the_face_of_the_other_material": {"form": "added, 1.4 Å beyond the outermost plane of the face of TaN", "r²SCAN": {"guest_to_neighbours_A": {"Ta": [2.19, 2.19, 2.19], "N": [2.83]}, "largest_move_of_the_host_A": 0.04, "guest_Bader_charge_e": -0.77, "change_in_work_function_eV": -0.14, "segregation_energy_eV": -4.34}, "change_in_work_of_separation_eV_per_guest": {"r²SCAN": -3.36, "PBEsol": -3.2, "RPBE": -3.24}, "at_this_coverage": {"r²SCAN": {"J_m2": -0.63, "percent_of_the_clean_work": -16.2}}, "agreement": "The methods agree on the sign. In r²SCAN, PBEsol and RPBE it lowers the work of separation of the interface. They span 0.16 eV, or 5% of the largest."}, "notes_on_the_results": {"doubts": ["The clean CoSi2 parts more easily within itself, so this isn't where the joint would break, and its own atoms may also gain by staying on the other face."]}}, "structure": {"about": "The lowest form at the interface, relaxed in r²SCAN, in Å, from the guest outwards. The interface is normal to z.", "cell": [[9.396, 3.255, 0.0], [-7.517, 6.51, 0.0], [-0.164, 0.915, 26.537]], "atoms": "F 0.00 0.00 0.00; Ta -0.33 -1.62 1.11; Ta -1.23 1.19 1.10; Ta 1.61 0.57 1.13; Si 1.90 0.97 -1.33; N 0.01 0.05 2.54; Co -0.19 1.89 -1.78; Si -0.12 -0.29 -2.62; Si -2.27 0.81 -1.17; Co 1.80 -1.33 -1.77; Co -1.90 -1.46 -1.56; Si 0.03 -2.62 -1.16; Ta -3.11 -1.02 0.95; Ta 2.47 -2.13 1.03; Ta 0.69 3.27 0.97; N -1.89 -2.13 2.44; N -2.80 0.61 2.44; N 0.93 -2.69 2.48; N 2.85 -0.51 2.50; N -0.91 2.79 2.47; N 1.92 2.20 2.50; Si -0.32 4.03 -1.22; Ta -0.30 -1.59 3.93; Ta -1.24 1.14 3.93; Ta 1.59 0.59 3.95; Si 1.73 2.98 -2.64; Ta -2.17 -3.75 0.77; Ta -4.04 1.70 0.88; Ta 4.38 0.03 0.95; Si -2.06 2.98 -2.65; Ta 3.47 2.70 0.98; Si 3.65 -0.27 -2.64; Si -0.14 1.88 -4.11; Si 3.63 -2.61 -1.16; Co 3.72 1.95 -1.93; Si 1.75 -1.37 -4.11; Si -3.82 -0.31 -2.69; Si -3.87 -2.37 -1.22; Si -1.98 -1.39 -4.06; Si 1.70 -3.55 -2.64; Si -2.02 -3.56 -2.56; Co -3.95 1.87 -2.08; Co -0.14 -0.30 -4.87; Ta -3.12 -1.04 3.89; Ta 2.52 -2.13 3.91; Ta 0.65 3.30 3.90; N 0.02 0.05 5.36; N -3.74 3.31 2.42; N 0.95 4.92 2.40; N 4.73 1.66 2.44; Co 5.43 -1.30 -1.57; Ta -4.06 1.68 3.88; Si 3.65 1.88 -4.19; Ta -2.17 3.85 3.88; Si -5.70 0.87 -1.16; Ta 4.41 0.05 3.89; Ta 3.47 2.76 3.91; Si 1.75 0.78 -5.65; Co 1.75 2.96 -4.88; Ta 5.35 -2.63 0.93; N -1.87 -2.13 5.34; N 0.96 -2.68 5.35; Si -1.98 0.82 -5.67; N -2.81 0.59 5.34; Co -2.00 3.00 -4.90; Si -3.89 1.87 -4.29; N 2.85 -0.50 5.36; N -0.92 2.77 5.35; Co 3.64 -0.31 -4.90; N 1.91 2.22 5.37; Si -0.16 -2.46 -5.65; Si -0.15 -4.65 -4.07; N -5.61 1.12 2.42; N 5.66 -1.04 2.38; Co -3.83 -0.32 -4.94; Co 1.69 -3.55 -4.89; Co -2.02 -3.56 -4.82; Si 5.49 -1.37 -4.06; Si -0.12 4.06 -5.66; Ta -0.30 -1.58 6.79; Ta -1.23 1.14 6.80; Ta 1.60 0.59 6.82; Si 3.60 -2.47 -5.67; Si -0.13 -0.30 -7.18; Ta -6.88 2.18 0.96; Si -3.88 -2.49 -5.67; N -3.73 3.30 5.34; N 0.95 4.93 5.33; N 4.72 1.68 5.36; Ta -3.12 -1.03 6.80; Ta 2.53 -2.13 6.79; Ta 0.65 3.30 6.81; N -5.62 1.13 5.35; N 5.66 -1.04 5.33; Si 1.75 2.95 -7.18; Si -2.01 2.96 -7.20; Si 3.63 -0.30 -7.19; Ta -4.06 1.67 6.81; Ta 4.41 0.05 6.81; Ta -2.17 3.85 6.81; Si -5.76 0.78 -5.67; Co -7.77 1.77 -1.59; Ta 3.47 2.76 6.86; Co 1.75 0.78 -7.94; Ta 7.22 -0.50 3.85; Ta -6.87 2.20 3.89; Si -3.89 -0.30 -7.22; N 0.04 0.04 8.21; Si 1.74 -3.56 -7.20; Si -2.01 -3.56 -7.16; Co -2.01 0.79 -7.96; Co -0.14 -2.47 -7.94; N -1.87 -2.11 8.20; N 0.94 -2.68 8.20; N -2.79 0.61 8.23; N 2.86 -0.52 8.23; N -0.92 2.77 8.25; N 1.91 2.21 8.30; Si -0.12 1.87 -8.70; Co -0.13 4.05 -7.95; Si 1.74 -1.39 -8.72; Si -2.01 -1.39 -8.73; Co 3.62 -2.48 -7.95; Co -3.89 -2.47 -7.95; Si 3.62 1.86 -8.72; N -3.73 3.29 8.25; N 0.93 4.93 8.22; N 4.72 1.68 8.29; Si -3.90 1.86 -8.71; Ta -1.16 1.14 9.65; Ta -0.30 -1.58 9.71; Ta 1.59 0.55 9.71; Co -5.78 0.78 -7.96; Si -0.13 -4.64 -8.72; Ta 7.22 -0.50 6.77; Ta -6.88 2.21 6.80; N 5.64 -1.04 8.24; N -5.63 1.13 8.29; Ta 2.49 -2.20 9.65; Ta -3.08 -1.01 9.70; Ta 0.66 3.35 9.74; Si 5.50 -1.39 -8.70; Si 1.77 0.76 -10.23; Si -2.01 0.77 -10.24; Si -0.14 -2.48 -10.24; Ta -4.02 1.63 9.73; Ta 4.35 0.04 9.74; Ta -2.18 3.85 9.79; Ta 3.46 2.76 9.95; Si -0.12 4.04 -10.23; Si 3.61 -2.48 -10.23; Co -0.10 1.84 -11.00; Si -3.89 -2.45 -10.24; Co 1.74 -1.40 -11.04; Co -2.01 -1.39 -11.04; Co 3.63 1.86 -11.03; Si -5.80 0.76 -10.24; Si -0.12 -0.31 -11.80; Co -3.93 1.84 -11.01; Co -0.14 -4.64 -11.04; Ta 7.18 -0.43 9.64; Si 1.55 1.81 11.86; Ta -6.91 2.23 9.70; Si -2.01 2.95 -11.59; Si -2.22 1.84 11.83; Si -0.30 -1.57 12.16; Si 1.75 2.95 -11.79; Co -0.29 0.59 12.27; Si 3.62 -0.31 -11.79; Co 5.50 -1.36 -11.00; Si -3.89 -0.32 -11.80; Si 1.74 -3.57 -11.81; Si 3.62 -1.61 11.83; Si -2.02 -3.56 -11.81; Co 1.57 -2.66 12.25; Si -4.15 -1.66 11.86; Co -2.18 -2.65 12.25; Si -0.41 4.82 11.83; Co 3.37 0.61 12.33; Co -4.02 0.52 12.32; Co 1.63 3.92 12.33; Si -5.81 1.65 11.86; Si -0.11 1.85 -13.24; Si 1.62 -0.49 13.26; Si -2.19 -0.45 13.26; Co -2.18 3.85 12.76; Si -0.33 -3.77 13.26; Si -3.91 1.83 -13.25; Si 3.46 2.77 13.26; Si 5.49 -1.38 -13.25"}, "run_times": ["relaxations with the learned potential PET-MAD, which propose the guest's sites, 4 runs (96 to 189 atoms): 121 to 920 s each on 16 vCPUs (AMD EPYC, Intel Xeon).", "r²SCAN relaxation, 7 runs (96 to 97 atoms): 46 to 397 s each on 8 vCPUs (AMD EPYC, Intel Xeon).", "r²SCAN single point, with a search for lower electronic states, in the DFT code, 5 runs (96 to 97 atoms): 453 to 633 s each on 8 vCPUs (AMD EPYC, Intel Xeon).", "PBEsol stresses of the perfect crystal, for its lattice, in the DFT code (3 atoms): 6 s on 16 vCPUs (AMD EPYC).", "PBEsol single point, with a search for lower electronic states, in the DFT code, 2 runs (96 to 97 atoms): 263 to 292 s each on 8 vCPUs (AMD EPYC).", "RPBE stresses of the perfect crystal, for its lattice, in the DFT code (3 atoms): 6 s on 16 vCPUs (AMD EPYC).", "RPBE single point, with a search for lower electronic states, in the DFT code, 2 runs (96 to 97 atoms): 343 to 434 s each on 8 vCPUs (AMD EPYC).", "r²SCAN relaxation, 11 runs (189 to 190 atoms): 247 to 874 s each on 16 vCPUs (AMD EPYC, Intel Xeon).", "r²SCAN single point, with a search for lower electronic states, in the DFT code, 7 runs (189 to 190 atoms): 1,338 to 2,384 s each on 16 vCPUs (AMD EPYC, Intel Xeon).", "PBEsol single point, with a search for lower electronic states, in the DFT code, 5 runs (189 to 190 atoms): 32 to 70 s each on one H100.", "RPBE single point, with a search for lower electronic states, in the DFT code, 5 runs (189 to 190 atoms): 38 to 58 s each on one H100.", "r²SCAN relaxation, 7 runs (189 to 325 atoms): 18 to 29 s each on one H100.", "r²SCAN single point, with a search for lower electronic states, in the DFT code, in which at least one calculation stopped for want of memory: 183 s on 16 vCPUs (Intel Xeon).", "r²SCAN single point, with a search for lower electronic states, in the DFT code, 5 runs (189 to 325 atoms): 99 to 680 s each on one H100."]}